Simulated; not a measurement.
{"material": "amorphous SiO₂/largely crystalline HfO₂ with an oxide layer of 75% Tc and 25% Na", "family": "dipole layers between amorphous silica and largely crystalline hafnia", "design": {"dopant": "Na", "codopant": "Tc", "share": 75}, "added_cations_1e14_per_cm2": {"Na": 1.81, "Tc": 5.44}, "method": "Learned potentials made this structure. NEP89 quenched the two films, and PET-MAD relaxed them, and then, with every mass set to 25 u, melted the middle of the stack at 5000 K, held it at 3200 K for 4.5 ps, cooled it to 1400 K in 9 ps and then to 100 K, and relaxed it. r²SCAN at 500 eV (PAW, Γ point, dipole correction) then relaxed it for up to 12 steps, towards 0.12 eV/Å. Atoms tagged 0 stayed where the potentials put them, and those tagged 2 moved as one body. The undoped stacks' and crystalline oxides' values were calculated beforehand in the DFT code, with the same PAW files. A threshold shift is the vacuum step of a blank, which is the same stack with a layer of HfO₂, less this stack's. In trials with Tc alone, no chain of bonds joined the silica to the hafnia in 8 of 11 cells. The shift of such a cell is that of two separate faces with the oxide between them, and not of a bonded gate stack.", "check_against_measurements": "This method missed its check: for six elements, differences between mean shifts were 0.32 V off, where 0.25 was allowed and predicting no change gives 0.44. That supports a large change's direction, and not its size. The other quantities are unchecked. No measured shift was compared for Na. No measured shift was compared for Tc.", "limits": "There is no silicon channel, gate metal or fixed charge, and the layer was put at the interface by hand. The potentials have no explicit long-range electrostatics. PET-MAD's energies favour large dipoles more than r²SCAN's do, so it probably exaggerates differences between layers. The slab's free faces can set its gap. The melt's height is fixed by an assumed volume for each oxide, which the added thickness mostly repeats.", "note": "This is one small glass. Its step scatters from glass to glass by 0.6 to 1.2 V, depending on the layer, so only the mean of many is a prediction. A state's shares are as the DFT code divides it among the atoms, and another division would give other shares.", "zero_of_the_shifts": "The blank only adds HfO₂ to HfO₂, which should shift nothing, yet its vacuum step lies 0.26 ± 0.05 V from that of the stack with no layer, for an unknown cause. So the zero of these shifts is unsure by about that much, and those from the blank were mostly more negative than the measured ones.", "left_out_of_the_mean_because": "the gap was under 0.2 eV", "r2SCAN": {"vacuum_step_hafnia_less_silica_eV": -0.24, "slab_gap_eV": 0.105, "highest_filled_state_shares": {"O": 0.94, "Si": 0.0, "Hf": 0.04, "Tc": 0.01, "Na": 0.01}, "lowest_empty_state_shares": {"O": 0.49, "Si": 0.01, "Hf": 0.0, "Tc": 0.5, "Na": 0.0}, "threshold_shift_V": -1.129, "largest_force_left_eV_per_angstrom": 0.656, "dopants": {"Na": {"effective_coordination_number": 4.47, "oxygen_bond_angstrom": 2.386, "share_of_its_oxygens_on_Si": 0.2, "share_of_its_oxygens_on_Hf": 0.5}, "Tc": {"effective_coordination_number": 4.2, "oxygen_bond_angstrom": 1.745, "share_of_its_oxygens_on_Si": 0.08, "share_of_its_oxygens_on_Hf": 0.46}}, "Si_O_Si_bridges": 46, "oxygens_on_one_Si": 4, "O_O_bonds": 0}, "structure_from_the_learned_potentials": {"cell_angstrom": [10.5, 10.5, 31.0], "elements": "O O Si O O O O Si Si O O Si O O O Si O O Si Si Si O O Si O O O Si O O Si Si O O O O O Si Si O O O Si Si O O Si O O Si O O O O O O O O O Si O Si Si O O O O Si Si O O Si Hf O O O Hf Hf O O O Hf O Hf O Hf Hf O O Hf Hf O O O O Hf O O O O Hf Hf O Hf Hf O O O O O O O O O Hf Hf Hf Hf O O O O O Hf O O Hf O O O O Hf O O O Hf Hf O O O Hf O O O O Tc O O O O O Tc O O O O O Na O O O Na O O Tc O O O Tc O O Tc O Tc", "tags": "100010111010110001101101111100110011101101010001000101011110010100001000112212121111212222222122211212122112112211121222122111111112122211221221111111111111111111111111111111", "positions_angstrom": [[0.479, 2.382, 11.78], [0.514, 7.755, 7.881], [7.578, 5.099, 5.92], [5.448, 2.96, 7.274], [2.546, 1.194, 12.903], [6.96, 9.418, 5.702], [9.497, 6.206, 12.357], [7.647, 3.496, 10.942], [3.08, 0.278, 9.406], [1.35, 4.02, 5.335], [2.377, 9.647, 15.18], [0.034, 3.964, 6.32], [1.89, 0.768, 10.368], [1.938, 6.038, 9.445], [3.249, 5.728, 5.566], [6.077, 6.374, 8.173], [7.47, 6.648, 5.346], [9.941, 6.467, 9.646], [1.313, 1.006, 11.829], [3.808, 7.034, 6.33], [5.136, 4.839, 10.553], [7.63, 2.297, 9.812], [5.039, 7.69, 5.501], [9.909, 2.846, 12.925], [9.183, 7.514, 16.574], [0.353, 10.282, 12.316], [4.613, 3.828, 16.76], [7.504, 9.087, 11.448], [6.71, 7.757, 7.607], [0.316, 5.029, 7.511], [7.873, 0.811, 9.145], [2.606, 6.295, 10.936], [4.504, 6.445, 7.704], [2.979, 3.756, 7.407], [8.46, 3.064, 12.249], [4.252, 10.114, 10.3], [8.271, 4.878, 10.4], [4.164, 3.02, 8.231], [8.922, 6.298, 10.86], [8.282, 9.68, 12.786], [4.05, 3.232, 5.083], [0.038, 4.197, 13.574], [5.555, 2.891, 5.668], [9.662, 10.381, 13.447], [9.461, 0.794, 8.514], [3.743, 1.508, 8.639], [9.966, 0.881, 6.984], [7.744, 10.2, 10.3], [0.534, 10.145, 6.672], [2.902, 4.169, 5.815], [2.411, 9.718, 8.411], [5.92, 6.043, 9.751], [6.595, 4.036, 5.155], [5.42, 2.996, 14.22], [0.008, 2.388, 6.708], [5.907, 8.817, 11.76], [8.019, 7.65, 10.917], [9.634, 1.495, 13.827], [1.535, 6.048, 12.11], [0.559, 6.25, 8.522], [9.084, 4.483, 5.754], [4.319, 8.936, 11.4], [1.488, 8.949, 7.325], [4.486, 3.815, 9.53], [8.576, 0.774, 6.174], [6.12, 1.372, 5.492], [6.996, 5.216, 7.455], [7.029, 0.372, 6.428], [0.334, 5.813, 13.221], [2.605, 8.134, 6.439], [6.599, 0.377, 8.053], [6.583, 7.89, 5.982], [1.719, 1.998, 20.49], [2.839, 9.1, 22.344], [6.471, 5.522, 25.909], [1.552, 0.274, 24.103], [4.236, 3.635, 21.848], [2.663, 9.021, 24.385], [8.098, 10.496, 20.336], [9.329, 3.772, 23.904], [0.546, 6.733, 14.495], [5.045, 3.956, 18.764], [3.551, 3.211, 19.964], [9.742, 3.639, 21.615], [4.029, 2.024, 25.873], [1.508, 9.271, 19.657], [0.077, 0.271, 25.49], [4.082, 0.275, 23.909], [9.278, 2.024, 25.864], [2.666, 2.024, 24.394], [7.913, 5.521, 24.381], [9.276, 5.527, 25.86], [6.473, 9.017, 25.91], [9.635, 3.63, 17.467], [1.22, 2.022, 25.917], [5.328, 0.268, 25.494], [4.08, 3.771, 23.91], [0.6, 3.589, 20.131], [5.906, 4.209, 20.796], [6.799, 3.769, 24.102], [3.855, 7.43, 21.705], [5.326, 7.269, 25.487], [0.318, 0.51, 20.063], [5.327, 3.77, 25.495], [7.915, 2.021, 24.387], [7.807, 5.644, 22.244], [3.317, 5.485, 22.175], [1.55, 3.772, 24.104], [5.432, 1.924, 21.913], [10.453, 5.517, 21.934], [9.327, 7.271, 23.898], [6.799, 0.27, 24.1], [1.224, 1.988, 18.246], [5.309, 8.971, 22.039], [0.309, 8.182, 16.023], [0.074, 3.772, 25.493], [6.896, 1.679, 20.465], [2.663, 5.524, 24.387], [1.219, 5.524, 25.911], [9.331, 0.276, 23.902], [8.569, 4.713, 20.086], [4.077, 7.269, 23.903], [6.472, 2.018, 25.913], [6.791, 8.92, 20.688], [8.197, 2.005, 22.18], [0.762, 6.196, 18.929], [4.209, 0.194, 21.729], [5.554, 7.911, 16.063], [8.22, 7.279, 20.212], [2.911, 2.05, 22.232], [3.386, 7.737, 10.848], [0.074, 7.271, 25.485], [8.205, 8.944, 22.293], [1.546, 7.272, 24.093], [4.029, 9.02, 25.86], [7.913, 9.02, 24.379], [9.559, 7.234, 21.825], [9.305, 0.974, 17.52], [6.797, 7.271, 24.092], [1.221, 9.018, 25.91], [9.58, 0.256, 21.688], [9.278, 9.022, 25.855], [4.028, 5.524, 25.865], [6.265, 2.475, 18.762], [0.299, 1.944, 22.074], [4.07, 3.264, 15.173], [2.172, 7.055, 16.716], [6.156, 3.942, 11.422], [3.871, 5.359, 11.377], [3.127, 4.421, 14.415], [8.896, 2.381, 19.832], [2.108, 5.844, 17.94], [3.678, 5.643, 18.702], [3.527, 9.312, 12.773], [6.566, 10.309, 16.857], [2.85, 7.831, 20.059], [3.943, 9.647, 17.552], [8.956, 5.819, 17.896], [2.875, 0.257, 20.175], [5.641, 0.086, 20.214], [6.155, 8.321, 18.787], [7.762, 8.708, 15.272], [3.19, 1.75, 15.311], [0.874, 9.03, 17.844], [3.362, 0.036, 14.149], [5.768, 6.839, 20.953], [0.15, 8.795, 21.225], [4.998, 0.078, 14.514], [7.136, 5.679, 20.454], [6.515, 5.486, 18.745], [9.944, 9.562, 14.781], [9.994, 2.239, 18.368], [1.776, 4.414, 17.121], [5.514, 9.063, 17.324]]}, "structure_after_r2SCAN": {"cell_angstrom": [10.5, 10.5, 31.0], "elements": "O O Si O O O O Si Si O O Si O O O Si O O Si Si Si O O Si O O O Si O O Si Si O O O O O Si Si O O O Si Si O O Si O O Si O O O O O O O O O Si O Si Si O O O O Si Si O O Si Hf O O O Hf Hf O O O Hf O Hf O Hf Hf O O Hf Hf O O O O Hf O O O O Hf Hf O Hf Hf O O O O O O O O O Hf Hf Hf Hf O O O O O Hf O O Hf O O O O Hf O O O Hf Hf O O O Hf O O O O Tc O O O O O Tc O O O O O Na O O O Na O O Tc O O O Tc O O Tc O Tc", "tags": "100010111010110001101101111100110011101101010001000101011110010100001000112212121111212222222122211212122112112211121222122111111112122211221221111111111111111111111111111111", "positions_angstrom": [[0.295, 2.316, 11.744], [0.514, 7.755, 7.881], [7.578, 5.099, 5.92], [5.448, 2.96, 7.274], [2.445, 0.981, 12.602], [6.96, 9.418, 5.702], [9.424, 6.062, 12.321], [7.596, 3.447, 10.944], [2.976, 0.332, 9.403], [1.35, 4.02, 5.335], [2.064, 9.736, 15.079], [0.034, 3.964, 6.32], [1.652, 0.852, 10.162], [1.955, 6.067, 9.412], [3.249, 5.728, 5.566], [6.077, 6.374, 8.173], [7.47, 6.648, 5.346], [9.938, 6.426, 9.644], [1.094, 0.932, 11.653], [3.808, 7.034, 6.33], [5.123, 4.864, 10.537], [7.591, 2.221, 9.85], [5.039, 7.69, 5.501], [9.772, 2.734, 12.947], [8.986, 7.127, 16.282], [0.167, 10.198, 12.165], [4.322, 3.394, 16.438], [7.442, 8.994, 11.354], [6.71, 7.757, 7.607], [0.316, 5.029, 7.511], [7.874, 0.773, 9.137], [2.548, 6.274, 10.935], [4.504, 6.445, 7.704], [2.979, 3.756, 7.407], [8.328, 3.025, 12.301], [4.016, 10.194, 10.466], [8.273, 4.776, 10.333], [4.164, 3.02, 8.231], [8.887, 6.203, 10.82], [8.133, 9.581, 12.728], [4.05, 3.232, 5.083], [-0.047, 4.061, 13.584], [5.555, 2.891, 5.668], [9.533, 10.243, 13.379], [9.461, 0.794, 8.514], [3.743, 1.508, 8.639], [9.966, 0.881, 6.984], [7.768, 10.1, 10.228], [0.534, 10.145, 6.672], [2.902, 4.169, 5.815], [2.411, 9.718, 8.411], [5.926, 6.059, 9.748], [6.595, 4.036, 5.155], [4.694, 3.04, 13.722], [0.008, 2.388, 6.708], [5.834, 8.737, 11.574], [7.982, 7.552, 10.885], [9.515, 1.346, 13.788], [1.442, 5.832, 12.007], [0.559, 6.25, 8.522], [9.084, 4.483, 5.754], [4.232, 8.939, 11.447], [1.488, 8.949, 7.325], [4.469, 3.842, 9.517], [8.576, 0.774, 6.174], [6.12, 1.372, 5.492], [6.996, 5.216, 7.455], [7.029, 0.372, 6.428], [0.271, 5.644, 13.153], [2.605, 8.134, 6.439], [6.599, 0.377, 8.053], [6.583, 7.89, 5.982], [1.302, 1.368, 20.232], [2.412, 8.417, 22.014], [6.021, 4.832, 25.623], [1.102, -0.416, 23.817], [3.828, 2.97, 21.583], [2.213, 8.331, 24.099], [7.722, 9.86, 20.069], [8.878, 3.082, 23.618], [0.551, 6.606, 14.364], [4.596, 3.265, 18.505], [3.09, 2.588, 19.705], [9.226, 2.989, 21.356], [3.578, 1.334, 25.587], [1.185, 8.642, 19.579], [-0.374, -0.42, 25.204], [3.632, -0.416, 23.623], [8.827, 1.333, 25.578], [2.216, 1.334, 24.108], [7.462, 4.831, 24.095], [8.825, 4.836, 25.574], [6.022, 8.327, 25.623], [9.309, 3.168, 17.143], [0.769, 1.332, 25.631], [4.877, -0.422, 25.208], [3.629, 3.081, 23.624], [0.073, 2.904, 19.785], [5.481, 3.581, 20.482], [6.348, 3.079, 23.816], [3.502, 6.754, 21.413], [4.876, 6.579, 25.201], [-0.054, -0.132, 19.892], [4.876, 3.08, 25.209], [7.464, 1.331, 24.101], [7.367, 4.772, 21.876], [2.938, 4.818, 21.872], [1.099, 3.082, 23.818], [5.029, 1.275, 21.612], [10.009, 4.838, 21.652], [8.876, 6.58, 23.612], [6.349, -0.42, 23.814], [0.85, 1.448, 17.992], [4.91, 8.311, 21.792], [0.11, 7.905, 15.914], [-0.376, 3.082, 25.206], [6.492, 1.012, 20.165], [2.212, 4.833, 24.101], [0.768, 4.834, 25.625], [8.88, -0.415, 23.616], [8.244, 4.232, 19.627], [3.627, 6.579, 23.617], [6.021, 1.328, 25.627], [6.387, 8.271, 20.42], [7.756, 1.328, 21.913], [0.42, 5.624, 18.664], [3.822, -0.462, 21.469], [5.394, 7.491, 15.633], [7.822, 6.64, 19.953], [2.492, 1.394, 21.963], [3.182, 7.796, 11.008], [-0.376, 6.581, 25.198], [7.773, 8.265, 22.009], [1.095, 6.582, 23.806], [3.579, 8.329, 25.573], [7.462, 8.33, 24.093], [9.164, 6.579, 21.559], [8.891, 0.525, 17.423], [6.346, 6.581, 23.806], [0.77, 8.328, 25.623], [9.162, -0.386, 21.445], [8.828, 8.332, 25.569], [3.577, 4.834, 25.579], [5.744, 1.756, 18.47], [-0.148, 1.38, 21.82], [3.518, 3.322, 14.869], [1.962, 6.686, 16.623], [6.126, 3.958, 11.403], [3.872, 5.422, 11.352], [2.783, 4.77, 14.441], [8.375, 1.922, 19.581], [1.826, 5.379, 17.732], [3.359, 5.039, 18.505], [3.745, 9.308, 12.989], [6.5, 9.8, 16.5], [2.526, 7.152, 19.745], [3.858, 9.241, 17.184], [8.701, 5.406, 17.582], [2.507, -0.337, 19.919], [5.245, -0.593, 19.947], [5.97, 7.768, 18.392], [7.636, 8.278, 14.921], [2.419, 1.921, 14.848], [0.612, 8.574, 17.749], [3.105, 0.098, 14.105], [5.422, 6.263, 20.574], [-0.247, 8.127, 21.047], [4.525, 0.447, 14.907], [6.765, 5.02, 20.095], [6.103, 4.777, 18.445], [9.842, 9.355, 14.65], [9.645, 1.84, 18.141], [1.559, 4.01, 16.764], [5.394, 8.592, 16.945]]}, "run_times": ["melt and quench of 2 cells with the learned potential PET-MAD, 64 runs (174 atoms): 2,402 to 5,936 s each on 4 vCPUs (AMD EPYC, Intel Xeon).", "r²SCAN relaxation, 128 runs (174 atoms): 200 to 1,229 s each on 16 vCPUs (AMD EPYC, Intel Xeon).", "HSE06 single point, 3 runs (174 atoms): 1,116 to 1,695 s each on 16 vCPUs (Intel Xeon)."]}